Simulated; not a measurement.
{"formula": "Ti2Ni9Pt", "space_group": "P4/mmm", "property": "relaxed structure and formation energy", "method": {"name": "r²SCAN", "program": "dft", "known_error": "On magnetic metals in our tests, it missed measured formation enthalpies by 0.08 eV per atom and volumes by 2% on average. Its competing phases and elements may have used any of our builds. Put on one zero, their energies agreed within 0.13 meV per atom in nine of ten, but about one magnetic run in fifty ended in another state."}, "notes": ["A learned potential took the relaxation's first steps, and DFT finished it. No distortion of lower symmetry was looked for, except any that an order of spins or orbitals brings, so the crystal may be unstable against one.", "The values with spin–orbit coupling rest on a further run, with no atom moved and the spins started along c. All the others leave it out.", "The hull is built from a list of measured and predicted phases of these elements, in the same method. Most of those were relaxed by a learned potential and then loosely by DFT, which in a few left the potential's cell as it was.", "In our tests the cohesive energies of 22 transition metals missed by 0.4 eV per atom on average, and a compound carries its elements' errors in proportion.", "The states at the Fermi level are averaged over about 0.1 eV.", "A label such as Ni1 counts that element's sites, in the structure's order.", "The formation energy is relative to ω-Ti (lower in r²SCAN than its usual form), ferromagnetic fcc Ni and fcc Pt.", "Our list of phases has no other structure of this formula, so none was compared."], "caution": "Some of these results are doubtful; see the notes after them.", "structure": {"cell": {"a": 3.581, "c": 10.793}, "sites": [["Ti", "2g", 0, 0, 0.3334], ["Ni", "1c", 0.5, 0.5, 0], ["Ni", "2e", 0, 0.5, 0.5], ["Ni", "2h", 0.5, 0.5, 0.3362], ["Ni", "4i", 0, 0.5, 0.1723], ["Pt", "1a", 0, 0, 0]], "relaxed_in": "r²SCAN", "before_relaxation": {"source": "a calculated one from the Alexandria database", "space_group": "P4/mmm", "cell": {"a": 3.621, "c": 10.887}, "sites": [["Ti", "2g", 0, 0, 0.3331], ["Ni", "1c", 0.5, 0.5, 0], ["Ni", "2e", 0, 0.5, 0.5], ["Ni", "2h", 0.5, 0.5, 0.3364], ["Ni", "4i", 0, 0.5, 0.173], ["Pt", "1a", 0, 0, 0]]}}, "values": {"formation_energy_eV_per_atom": -0.295, "energy_above_hull_meV_per_atom": 82, "cohesive_energy_eV_per_atom": 5.04, "band_gap_eV": 0.0, "states_at_fermi_level_per_eV_per_atom": 0.84, "unenhanced_sommerfeld_coefficient_mJ_per_K2_per_mol_of_atoms": 1.98, "density_g_per_cm3": 9.83, "volume_Å3_per_atom": 11.53, "magnetic_order": "ferromagnetic", "kind_of_order_is_decided_in_this_method": false, "net_moment_μB_per_formula_unit": 1.46, "formation_energy_with_spin_orbit_eV_per_atom": -0.297, "band_gap_with_spin_orbit_eV": 0.0, "states_at_fermi_level_with_spin_orbit_per_eV_per_atom": 0.83, "dimensions_of_bonding": 3, "is_polar": false, "nearest_neighbours_Å": {"Ti–Ni": 2.5, "Ni–Ni": 2.52, "Ni–Pt": 2.53}, "neighbours": {"Ti": "12 Ni (4 at 2.50, 4 at 2.53 and 4 at 2.54 Å) [cuboctahedron]", "Ni1": "4 Pt at 2.53 Å and 8 Ni at 2.58 Å [cuboctahedron]", "Ni2": "8 Ni (4 at 2.52 and 4 at 2.53 Å) and 4 Ti at 2.54 Å [cuboctahedron]", "Ni3": "8 Ni at 2.52 Å and 4 Ti at 2.53 Å [cuboctahedron]", "Ni4": "2 Ti at 2.50 Å, 8 Ni (2 at 2.52, 4 at 2.53 and 2 at 2.58 Å) and 2 Pt at 2.58 Å [cuboctahedron]", "Pt": "12 Ni (4 at 2.53 and 8 at 2.58 Å) [cuboctahedron]"}, "shortest_distances_of_other_pairs_Å": {"Ti–Ti": 3.58, "Pt–Pt": 3.58, "Ti–Pt": 3.6}, "lowest_mixture_of_other_formulas": [{"formula": "TiNi3", "space_group": "P6_3/mmc", "share_of_atoms": 0.333, "formation_energy_eV_per_atom": -0.465, "structure_is_from": "the Materials Project"}, {"formula": "TiNi2Pt", "space_group": "Cmcm", "share_of_atoms": 0.333, "formation_energy_eV_per_atom": -0.666, "structure_is_by_analogy": true}, {"formula": "Ni", "share_of_atoms": 0.333}], "energy_above_that_mixture_meV_per_atom": 82}, "notes_on_the_results": {"notes": ["The magnetic order is undecided, since the lowest states are too close to rank with confidence. DFT often gives a metal weak moments that the real one lacks, so this one's may not be real."]}, "run_times": {"relaxation_and_ground_state": ["The learned potential PET-OMat, first guess at the structure, which DFT may not use (12 atoms): 8 s on 4 vCPUs (AMD EPYC).", "r²SCAN single point, 9 runs (12 atoms): from 16 s (256 k-points, light settings) to 78 s (256 k-points, spin-polarised, light settings) on 4 vCPUs (Intel Xeon), summing to 6.5 min.", "r²SCAN single point, 5 runs (spin-polarised): from 11 s (24 atoms, 128 k-points, light settings) to 26 s (24 atoms, 392 k-points) on 16 vCPUs, summing to 82 s.", "r²SCAN relaxation, 3 runs (12 atoms, spin-polarised): from 11 s (288 k-points, 5 steps) to 26 s (588 k-points, 4 steps) on 16 vCPUs, summing to 48 s.", "r²SCAN single point, 4 runs (24 atoms, 128 k-points, spin-polarised, light settings): 1.9 to 4.3 min each on 16 vCPUs, summing to 12 min.", "r²SCAN single point with band energies (12 atoms, 784 k-points, bands at 170 k-points, spin-polarised): 47 s on 16 vCPUs (Intel Xeon).", "r²SCAN single point with density of states (12 atoms, 128 k-points, 1,024-point k-mesh for the density of states, spin-polarised): 8 s on 16 vCPUs (AMD EPYC).", "r²SCAN+SOC single point with density of states (12 atoms, 128 k-points, 1,024-point k-mesh for the density of states): 40 s on 16 vCPUs (Intel Xeon).", "Together these used 4.8 vCPU-hours."]}}